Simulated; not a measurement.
{"formula": "Ce3NdPm2N6", "space_group": "C2/m", "property": "electric field gradients and quadrupole couplings", "method": {"name": "r²SCAN", "program": "our DFT code", "known_error": "In our tests on 74 crystals, none a known magnet or with a U, 83 quadrupole couplings lay typically 10% from the measured ones, but small ones can be far off, and in four salts with nearly degenerate d orbitals Fe's Mössbauer splittings were mostly 1.6 to 3 times too large."}, "notes": ["The gradients are for atoms at rest. Vzz is the tensor's principal value of largest size. A coupling is the size of eQVzz/h, for the isotope's tabulated quadrupole moment Q (Stone, IAEA, INDC(NDS)-0833, 2021). A site's number counts its element's sites in the structure's order.", "Spin–orbit coupling is left out, which can move the gradients at and beside Ce. In our tests it moved some heavy elements' by next to nothing, and Bi's in Bi₂Se₃ by over half.", "The gradients are those of the magnetic state, whose order, uneven filling of the orbitals or slight distortion can give a site a gradient or an asymmetry that the structure's symmetry forbids. Where it makes a site's atoms differ, the largest is given. An NQR line leaves out the hyperfine field of that order, which would split it.", "In our tests on five metals of lanthanides with 4f in the core, each relaxed in both codes, our DFT code's and VASP's gradients at atoms other than the lanthanide and Pt differed by up to a quarter, and small ones and their asymmetries by more.", "Any hyperfine field from the 4f moments of Nd and Pm is left out.", "The remaining notes are on the crystal's structure and ground state.", "Nd and Pm are calculated as trivalent, with their 4f electrons held in the core, so those moments and levels are left out. Their PAW files are pslibrary's, regenerated with an added f projector that was set by agreement with VASP.", "r²SCAN leaves the 4f electron of trivalent Ce at the Fermi level, which can make an insulator a metal. A partly filled 4f shell has several states in r²SCAN, and a calculation can end in one that is up to 0.1 eV per atom above the lowest.", "r²SCAN can give a metal moments that are too large, or that the real one lacks, and can choose the wrong order."], "values": {"sites": {"Ce1": {"Vzz_1e21_V_per_m2": null}, "Ce2": {"Vzz_1e21_V_per_m2": null}, "Nd": {"Vzz_1e21_V_per_m2": null}, "Pm": {"Vzz_1e21_V_per_m2": null}, "N1": {"Vzz_1e21_V_per_m2": 0.21, "asymmetry": 0.53, "Vzz_axis": "at 71° to its shortest bond (to Ce)", "isotope": "14N", "quadrupole_coupling_size_MHz": 0.102, "highest_NQR_line_MHz": 0.09}, "N2": {"Vzz_1e21_V_per_m2": 0.19, "asymmetry": 0.47, "Vzz_axis": "at 70° to its shortest bond (to Ce)", "isotope": "14N", "quadrupole_coupling_size_MHz": 0.094, "highest_NQR_line_MHz": 0.082}}}, "structure": {"cell": {"a": 6.229, "b": 10.79, "c": 6.234, "beta": 109.43}, "sites": [["Ce", "2a", 0, 0, 0], ["Ce", "4g", 0, 0.3331, 0], ["Nd", "2d", 0, 0.5, 0.5], ["Pm", "4h", 0, 0.1667, 0.5], ["N", "4i", 0.2509, 0, 0.7594], ["N", "8j", 0.2458, 0.1677, 0.2404]], "relaxed_in": "r²SCAN", "starting_structure": "a calculated one from the Alexandria database"}, "ground_state": {"method": "r²SCAN", "program": "our DFT code", "energy_above_hull_meV_per_atom": 0, "magnetic_order_without_the_4f_moments_of_Nd_and_Pm": "antiferromagnetic"}, "notes_on_the_results": {"notes": ["In 10²¹ V/m², Vzz comes out as +3.47 (asymmetry 0.26) at Ce1 and +3.21 (asymmetry 0.01) at Ce2. That isn't given as a value, since the f shell may be partly filled, and this calculation can't be relied on for which of its orbitals are filled.", "In 10²¹ V/m², Vzz comes out as −2.49 (asymmetry 0.07) at Nd and −3.07 (asymmetry 0.01) at Pm. That isn't given as a value, since the 4f electrons are frozen as a round shell, which leaves out their own gradient.", "By Löwdin's projections, N1's p orbital along the axis of Vzz holds 1.37 electrons, and the two across it 1.38 each on average; N2's p orbital along the axis of Vzz holds 1.37 electrons, and the two across it 1.38 each on average. These counts move charge from anions to cations, so they compare only between sites with like neighbours, and to about 0.03 electron. In our tests an imbalance of under 0.2 electron followed the gradient poorly."]}, "run_times": {"this_property": ["Our DFT code, r²SCAN single point with electric field gradients, 2 runs (24 atoms, spin-polarised): 99 s (256 k-points) and 2.8 min (500 k-points) on 16 vCPUs (Intel Xeon).", "Our DFT code, r²SCAN single point (24 atoms, 256 k-points, spin-polarised): 2.3 min on 16 vCPUs (Intel Xeon).", "Together these used 1.8 vCPU-hours."]}}